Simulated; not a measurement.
{"formula": "CaBi2F8", "space_group": "C2/m", "property": "relaxed structure and formation energy", "method": {"name": "r²SCAN", "program": "dft", "known_error": "On oxides and halides in our tests, it missed measured formation enthalpies by 0.07 eV per atom and volumes by 1% on average. Its competing phases and elements may have used any of our builds. Put on one zero, their energies agreed within 0.13 meV per atom in nine of ten, but about one magnetic run in fifty ended in another state."}, "notes": ["A learned potential took the relaxation's first steps, and DFT finished it. No distortion of lower symmetry was looked for, except any that an order of spins or orbitals brings, so the crystal may be unstable against one.", "The values with spin–orbit coupling rest on a further run, with no atom moved. All the others leave it out. In our tests on four compounds of Pb, formation energies lay 0.12 eV per atom below measured enthalpies on average without the coupling, and 0.03 below with it.", "The hull is built from a list of measured and predicted phases of these elements, in the same method. Most of those were relaxed by a learned potential and then loosely by DFT, which in a few left the potential's cell as it was.", "Without spin–orbit coupling, which lowers free atoms of Tl, Pb, Bi and Po, the cohesive energy is too high.", "A label such as F1 counts that element's sites, in the structure's order.", "The formation energy is relative to fcc Ca, rhombohedral Bi and F₂ molecules.", "Our list of phases has no other structure of this formula, so none was compared.", "Without spin–orbit coupling, the gap in r²SCAN of a compound of Pb, Bi or Po can be far wider than the real one, as it is in PbTe and Bi₂Te₃.", "With spin–orbit coupling a gap in r²SCAN is usually too narrow, so it needn't be nearer the real one than the gap without."], "structure": {"cell": {"a": 7.057, "b": 10.289, "c": 4.31, "beta": 104.63}, "sites": [["Ca", "2a", 0, 0, 0], ["Bi", "4h", 0, 0.3182, 0.5], ["F", "4g", 0, 0.2293, 0], ["F", "4i", 0.3456, 0, 0.1734], ["F", "8j", 0.1866, 0.1332, 0.583]], "relaxed_in": "r²SCAN", "before_relaxation": {"source": "a calculated one from the Alexandria database", "space_group": "C2/m", "cell": {"a": 7.117, "b": 10.397, "c": 4.379, "beta": 104.48}, "sites": [["Ca", "2a", 0, 0, 0], ["Bi", "4h", 0, 0.3179, 0.5], ["F", "4g", 0, 0.2296, 0], ["F", "4i", 0.3486, 0, 0.1823], ["F", "8j", 0.1881, 0.1333, 0.5846]]}}, "values": {"formation_energy_eV_per_atom": -2.984, "energy_above_hull_meV_per_atom": 73, "cohesive_energy_eV_per_atom": 4.23, "band_gap_eV": 4.96, "gap_is_direct": false, "least_direct_gap_eV": 5.08, "density_g_per_cm3": 6.69, "volume_Å3_per_atom": 13.76, "magnetic_order": "none", "formation_energy_with_spin_orbit_eV_per_atom": -2.872, "band_gap_with_spin_orbit_eV": 4.31, "least_direct_gap_with_spin_orbit_eV": 4.35, "dimensions_of_bonding": 3, "is_polar": false, "nearest_neighbours_Å": {"Bi–F": 2.29, "Ca–F": 2.36}, "neighbours": {"Ca": "12 F (4 at 2.36, 4 at 2.84 and 4 at 2.87 Å) [distorted CaF₁₂ cuboctahedron]", "Bi": "8 F at 2.29 to 2.43 Å", "F1": "2 Bi at 2.34 Å and 1 Ca at 2.36 Å", "F2": "1 Ca at 2.36 Å and 2 Bi at 2.43 Å", "F3": "2 Bi at 2.29 and 2.38 Å (109° apart) and 2 Ca at 2.84 and 2.87 Å"}, "shortest_distances_of_other_pairs_Å": {"Bi–Bi": 3.74, "Ca–Bi": 3.92}, "lowest_mixture_of_other_formulas": [{"formula": "BiF3", "space_group": "Pnma", "share_of_atoms": 0.727, "formation_energy_eV_per_atom": -2.612, "structure_is_from": "the Materials Project"}, {"formula": "CaF2", "space_group": "Fm-3m", "share_of_atoms": 0.273, "formation_energy_eV_per_atom": -4.245, "structure_is_from": "the Materials Project"}], "energy_above_that_mixture_meV_per_atom": 73}, "notes_on_the_results": {"notes": ["Through its 12 F, Ca shares faces with 2 Ca and 4 Bi, edges with 4 Bi, and corners with 4 Bi. Through its 8 F, Bi shares faces with 2 Ca, edges with 2 Ca and 3 Bi, and corners with 2 Ca and 2 Bi.", "No moments survive from a start with parallel spins.", "The band gap is indirect, from a point near k = (0.42, 0, 0.41) to the zone-boundary point k = (0, 0, 0.5). The least direct gap lies at a point near k = (0.27, 0, 0.44). Here k is in the reciprocal axes of the conventional cell."]}, "run_times": {"relaxation_and_ground_state": ["The learned potential PET-MAD, first guess at the structure, which DFT may not use (11 atoms): 15 s on 4 vCPUs (AMD EPYC).", "r²SCAN single point, 3 runs (11 atoms): from 6 s (45 k-points) to 16 s (270 k-points) on 4 vCPUs (AMD EPYC), summing to 31 s.", "r²SCAN relaxation (11 atoms, 80 k-points, 6 steps): 12 s on 4 vCPUs (AMD EPYC).", "r²SCAN single point with band energies (11 atoms, 80 k-points, bands at 130 k-points): 6 s on 16 vCPUs (AMD EPYC).", "r²SCAN single point with band energies, 2 runs (11 atoms, 80 k-points): 7 s (bands at 10 k-points) and 9 s (bands at 35 k-points) on 4 vCPUs (AMD EPYC).", "r²SCAN+SOC single point with band energies, 2 runs (11 atoms, 45 k-points): 7 s (bands at 13 k-points) and 10 s (with a search for the band edges over many further k-points) on 16 vCPUs (AMD EPYC).", "Together these used 11 vCPU-minutes."]}}